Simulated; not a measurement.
{"series": "Zr(cyclo[CCHCHCHCH])(CH3)2(Cp)* → Zr(CH3)2(Cp)* + cyclo[CCHCHCHCH]* (Cp is cyclopentadienyl, C5H5), on the clean faces of conductors", "what_changes": "the face", "about": "These values are gathered from the members' own records, and the series may have further members that aren't given here. A pair of members is compared in the methods that have both. The methods disagree on it if two put it in opposite orders, each by more than any stated margin, and it's otherwise too close to tell if one is within that margin. Signs are counted likewise. A percentage is null where the mean size is within the margin. Agreement between methods doesn't show that they're right.", "quantities": [{"quantity": "the reaction's energy, in eV", "methods_and_checks": ["Plane-wave PAW DFT. rev-vdW-DF2 made the structures and vibrations, from starts that learned potentials proposed, and r²SCAN+rVV10, optB88-vdW and RPBE are single points on those structures. optB88-vdW is close kin to rev-vdW-DF2, so their agreement shows little, and RPBE has no dispersion, so it binds large fragments too weakly. A star marks what is adsorbed. Each fragment is alone in its cell on a clean face, where a film that grows is crowded and rough. Energies are electronic, with no zero-point energy unless they say so. Against 9 binding energies of H, O and small molecules on Ru, Rh and Ir, derived from measurements, the mean absolute error was 0.33 eV (29% of the mean size) in rev-vdW-DF2, 0.49 (43%) in r²SCAN+rVV10, 0.33 (29%) in optB88-vdW and 0.29 (25%) in RPBE. In rev-vdW-DF2, all of them were too strong. RPBE's error is mostly that of NH₃ and two alkanes, which it binds too weakly or not at all. In rev-vdW-DF2, 7 differences between them of over 0.2 eV (0.61 on average) were 25% off, and 100% had the right sign. So rev-vdW-DF2 missed our pass mark (0.2 eV and 25%, with differences under 50% off and 85% right in sign). Trends between faces are barely tested. No measured case had a halogen, a precursor or a large ligand, or was on Mo or a compound. In all 26 whole reactions that were checked against tabulated enthalpies (of metal halides, carbonyls and RuO₄), all four methods put the way from the gaseous precursor to the film too far uphill, by a mean 1.6 to 1.9 eV a molecule (47% to 57% of the mean size). Their spread doesn't show this error, and how it's shared among the steps is unknown."], "members": [{"member": "D0₂₃-ZrAl₃(110)", "rev-vdW-DF2": -0.15, "r²SCAN+rVV10": -0.12, "optB88-vdW": -0.02, "RPBE": 0.06}, {"member": "ZrSi₂(021)", "rev-vdW-DF2": -0.13, "r²SCAN+rVV10": -0.04, "optB88-vdW": -0.06, "RPBE": -0.01}], "agreement": {"margin": 0.05, "all methods but RPBE": {"on_each_member's_sign": {"agree": 0, "disagree": 0, "too_close_to_tell": 2}, "on_each_pair's_order": {"agree": 0, "disagree": 0, "too_close_to_tell": 1}}, "all methods": {"on_each_member's_sign": {"agree": 0, "disagree": 1, "too_close_to_tell": 1}, "on_each_pair's_order": {"agree": 0, "disagree": 1}}, "r²SCAN+rVV10 against rev-vdW-DF2": {"on_each_member's_sign": {"agree": 1, "disagree": 0, "too_close_to_tell": 1}, "on_each_pair's_order": {"agree": 0, "disagree": 0, "too_close_to_tell": 1}, "mean_difference": 0.06, "mean_absolute_difference_as_percent_of_the_mean_size": 42.9, "mean_absolute_difference_in_changes_between_members_as_percent_of_their_mean_size": null}, "optB88-vdW against rev-vdW-DF2": {"on_each_member's_sign": {"agree": 1, "disagree": 0, "too_close_to_tell": 1}, "on_each_pair's_order": {"agree": 0, "disagree": 0, "too_close_to_tell": 1}, "mean_difference": 0.1, "mean_absolute_difference_as_percent_of_the_mean_size": 71.4, "mean_absolute_difference_in_changes_between_members_as_percent_of_their_mean_size": null}, "RPBE against rev-vdW-DF2": {"on_each_member's_sign": {"agree": 0, "disagree": 1, "too_close_to_tell": 1}, "on_each_pair's_order": {"agree": 0, "disagree": 0, "too_close_to_tell": 1}, "mean_difference": 0.165, "mean_absolute_difference_as_percent_of_the_mean_size": 117.9, "mean_absolute_difference_in_changes_between_members_as_percent_of_their_mean_size": null}}}, {"quantity": "the barrier, as the rise from the reactants to the highest of them, the top and the products, in eV", "methods_and_checks": ["Plane-wave PAW DFT. rev-vdW-DF2 made the structures and vibrations, from starts that learned potentials proposed, and r²SCAN+rVV10, optB88-vdW and RPBE are single points on those structures. optB88-vdW is close kin to rev-vdW-DF2, so their agreement shows little, and RPBE has no dispersion, so it binds large fragments too weakly. A star marks what is adsorbed. Each fragment is alone in its cell on a clean face, where a film that grows is crowded and rough. Energies are electronic, with no zero-point energy unless they say so. Against 15 barriers of small molecules on Ru, Rh, Ir and NiAl, derived from measurements (three are those of functionals that match molecular beams, one of them RPBE), the mean absolute error was 0.41 eV (46% of the mean size) in rev-vdW-DF2, 0.50 (55%) in r²SCAN+rVV10, 0.35 (39%) in optB88-vdW and 0.16 (18%) in RPBE. On average rev-vdW-DF2 put the 7 from the gas 0.56 eV (77%) too low, the 5 splittings on the surface 0.29 eV (31%) too low and the 3 recombinations 0.28 eV (22%) too high. In rev-vdW-DF2, 29 differences between them of over 0.2 eV (0.87 on average) were 58% off, and 86% had the right sign. So rev-vdW-DF2 missed our pass mark (0.2 eV and 25%, with differences under 50% off and 85% right in sign). RPBE met it. Trends between faces are barely tested. No measured case had a halogen, a precursor or a large ligand, or was on Mo or a silicide. In all 26 whole reactions that were checked against tabulated enthalpies (of metal halides, carbonyls and RuO₄), all four methods put the way from the gaseous precursor to the film too far uphill, by a mean 1.6 to 1.9 eV a molecule (47% to 57% of the mean size). Their spread doesn't show this error, and how it's shared among the steps is unknown."], "members": [{"member": "D0₂₃-ZrAl₃(110)", "note": "In DFT a rough band between a minimum of the reactants and one of the products showed no saddle above both, so the top is the highest minimum on it.", "rev-vdW-DF2": 0.17, "r²SCAN+rVV10": 0.18, "optB88-vdW": 0.28, "RPBE": 0.56}, {"member": "ZrSi₂(021)", "note": "On the lowest proposed path DFT couldn't converge this step's saddle, so the barrier is only an estimate, which may be too high or too low. ", "r²SCAN+rVV10": 1.48, "optB88-vdW": 1.38, "RPBE": 1.29}]}]}